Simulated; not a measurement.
{"title": "CH₃Cl breaking its C–Cl bond, on bare W(110)", "sort": "an etchant's dissociation", "process": "chemical etching, by neutral molecules or atoms in a vacuum, with no ions, light or solvent", "equation": "the surface + CH₃Cl(g) → CH₃ (on 3 W) + Cl (on 3 W)", "notation": "A star marks an atom that is bound to the rest of the solid, a dot a dangling bond, and (g) one molecule or atom in the gas.", "surface": "bare W(110).", "molecules": ["CH₃Cl, chloromethane"], "series": [{"series": "A molecule breaks one of its bonds on a bare surface (the surface: bare W(110))", "what_changes": "the etchant", "here": "CH₃Cl"}, {"series": "A molecule breaks one of its bonds on a bare surface (the etchant: CH₃Cl)", "what_changes": "the surface and its site", "here": "bare W(110)"}], "method": {"slab": "The slab was cut from the bulk crystal, with 4 atomic layers. The lowest 2 are held at the bulk's places. For this record DFT relaxed all but the 32 held atoms of the slab's 64 (W₆₄), in a periodic cell of 10.95 by 10.95 Å at 109° (1.13 nm²) that is 25 Å high.", "dft": "Plane-wave PAW DFT, with a cutoff of 510 eV (around which the plane waves fade out), a 3×3 mesh of k-points centred on Γ, Gaussian smearing of 0.2 eV and a dipole correction. Each gas is one molecule in a box, at the same cutoff. Structures were converged on r²SCAN+rVV10's own forces, to 0.03 eV/Å unless a doubt says otherwise, by our optimiser, in which a learned potential only chooses the next point. Each energy is then a single point with a search for lower electronic states, magnetic ones included. The values in rev-vdW-DF2 and RPBE are such single points on r²SCAN+rVV10's structures, and not those methods' own minima or saddles. RPBE has no dispersion term, so can put a state that dispersion binds, as it does a large adsorbed molecule, far too high.", "search": "Paths were searched with the potential PET-MAD (PET-MAD-S 1.6, learned from r²SCAN without spin), with D3(BJ) added. From 3 choices of reacting atoms it relaxed 112 poses with the bonds half made, tried to climb from 21 of them to saddles, and drove the bonds from 10 other starts, and found 9 paths, repeats included. The choices were of these sorts: with only Cl drawn to W; with Cl drawn to W and C to W. 4 of the lowest paths were then tried in DFT. Those counts are of one of this case's two tries. Each saddle has a negative curvature in DFT, and was followed down on both sides. A lower path, or another reaction altogether, may exist. Any barrier between the gas and the path's start wasn't searched for in DFT. Beside those counts, a second search from 40 new starts, with another learned potential, offered DFT no further path. The lowest product was sought from poses of the whole gas, and then by 413 relaxations in another learned potential, with the fragments set down at random sites or as in like cases' products. DFT relaxed 4 of the forms that those searches gave. The times that are listed leave out those searches' runs on the potentials. ", "zero_point_terms": "They are harmonic, from the vibrations of 12 atoms at and around the reacting bonds, with all the others held.", "warnings": "The optimiser's points go through the program's interface for dynamics, which can warn of a trajectory's energy whenever the search jumps to an unrelated structure. A real change of electronic state at a given structure shows against its single point, and is then listed as a doubt."}, "known_errors": ["This sort of step hasn't been checked against measurements. Where 17 saddles from the same search were set against experiments, mostly for small molecules on silicon and metals, r²SCAN+rVV10's energy from the gas was off by 0.38 eV on average (70% of their mean size), and too low in 16. In a related check of 14 measured bonds of H, O, Cl and I atoms to metals, r²SCAN+rVV10 overbound by a mean 12% (28% in the four with a halogen), where RPBE erred by 5%.", "In a random 44 steps with a whole barrier, a harder search from another seed moved that by a mean 0.04 eV (3%), and lowered no highest saddle by over 0.05 eV, but in two it found only a barrier 0.3 or 0.5 eV (5 or 48%) higher. Of eight with a partial or stray path, it lowered one by 1.05 eV (75% of those barriers' mean). Of 11 with no barrier, it gave a saddle in one. ", "Energies are electronic ones, extrapolated to no smearing, with no zero-point, thermal or entropy terms and no spin–orbit coupling. They hold for this slab and coverage, and the slab's size wasn't varied for this case."], "reacting_bonds": {"mechanism_searched": "One C–Cl bond parts. The halves were drawn towards open atoms of the surface, but are free to end anywhere, or to part further.", "site_and_mechanism": "with only Cl drawn to W", "bonds_to_break": ["Cl69–C65"], "pairs_that_the_search_drew_together": ["W49–Cl69"]}, "outcome": "One saddle was found on the path. A form with the Cl on one W lies 0.02 eV below the path's start in r²SCAN+rVV10, and 0.05 and 0.16 eV below it in rev-vdW-DF2 and RPBE, so from it the barriers are that much higher. ", "values": [{"quantity": "barrier", "definition": "The energy of the saddle less that of the path's start.", "eV": {"r²SCAN+rVV10": 0.25}, "zero_point_term_to_add_eV": {"r²SCAN+rVV10": -0.09}}, {"quantity": "saddle's energy from the gas", "definition": "The energy of the saddle less that of the reactants apart. It's negative where the saddle lies below the gas's level.", "eV": {"r²SCAN+rVV10": -0.5, "rev-vdW-DF2": -0.38}, "zero_point_term_to_add_eV": {"r²SCAN+rVV10": -0.07}}, {"quantity": "reverse barrier", "definition": "The energy of the saddle less that of the path's end.", "eV": {"r²SCAN+rVV10": 3.0, "rev-vdW-DF2": 2.69, "RPBE": 2.39}, "agreement": "The slab's 2 methods with dispersion span 0.31 eV, or 10% of r²SCAN+rVV10's value.", "zero_point_term_to_add_eV": {"r²SCAN+rVV10": 0.01}}, {"quantity": "largest rise", "definition": "Each method's own largest rise from one state to a later one, between the reactants and the products, among the states that it calculated. In r²SCAN+rVV10 it's from the path's start to the saddle.", "eV": {"r²SCAN+rVV10": 0.25}, "zero_point_term_to_add_eV": {"r²SCAN+rVV10": -0.09}}, {"quantity": "adsorption energy", "definition": "The energy of the path's start less that of the reactants apart. It's negative where the gas binds, before it reacts. Only places near the reacting sites were searched.", "eV": {"r²SCAN+rVV10": -0.75, "rev-vdW-DF2": -0.6, "RPBE": 0.1}, "agreement": "The slab's 2 methods with dispersion agree on the sign, and span 0.15 eV, or 20% of r²SCAN+rVV10's value. RPBE, without dispersion, has the opposite sign to r²SCAN+rVV10.", "zero_point_term_to_add_eV": {"r²SCAN+rVV10": 0.02}}, {"quantity": "reaction energy", "definition": "The energy of the path's end less that of the reactants apart. It's negative where the step releases energy. The product is the minimum in which this path ends, and may not be the lowest.", "eV": {"r²SCAN+rVV10": -3.5, "rev-vdW-DF2": -3.08, "RPBE": -2.09}, "agreement": "The slab's 2 methods with dispersion agree on the sign, and span 0.42 eV, or 12% of r²SCAN+rVV10's value. RPBE, without dispersion, has the same sign as r²SCAN+rVV10.", "zero_point_term_to_add_eV": {"r²SCAN+rVV10": -0.07}}], "rate_constants": {"about": "log₁₀ of rates in s⁻¹ over one saddle at one site, by harmonic transition-state theory. Each takes its method's energies, and r²SCAN+rVV10's quantum vibrations of the atoms that the zero-point terms cover, with those under 50 cm⁻¹ raised to that. The spread is that of the methods with dispersion. It isn't the whole error, since tunnelling, other paths, anharmonic motion and the other atoms' entropy are left out. None is given where a barrier is too low for the theory, or from a molecule that the method binds by under 3kT. They haven't been checked against measurements, and aren't rates of growth or etching.", "tables": [{"of": "From the path's start over the saddle. The molecule can desorb instead, so this doesn't rank gases by how readily they react.", "rates": [{"celsius": 25, "log10_per_second": {"r²SCAN+rVV10": 10.1, "rev-vdW-DF2": 10.7, "RPBE": null}, "spread_in_decades": 0.6}, {"celsius": 250, "log10_per_second": {"r²SCAN+rVV10": 11.5, "rev-vdW-DF2": 11.9, "RPBE": null}, "spread_in_decades": 0.4}]}, {"of": "Backwards from the path's end over the saddle.", "rates": [{"celsius": 25, "log10_per_second": {"r²SCAN+rVV10": -37.0, "rev-vdW-DF2": -31.8, "RPBE": -26.6}, "spread_in_decades": 5.2}, {"celsius": 250, "log10_per_second": {"r²SCAN+rVV10": -14.7, "rev-vdW-DF2": -11.7, "RPBE": -8.8}, "spread_in_decades": 3.0}, {"celsius": 600, "log10_per_second": {"r²SCAN+rVV10": -2.9, "rev-vdW-DF2": -1.1, "RPBE": 0.7}, "spread_in_decades": 1.8}]}]}, "notes": ["A separate search over sites and conformers found no product of this equation alone that lies more than 0.05 eV below this path's."], "states": {"about": "All of these are r²SCAN+rVV10's, unless a key names another method. An atom's number is its place in the cell, and a bonded neighbour is any atom within about 1.3 times the sum of the covalent radii, which at a saddle can be a mere contact. Energies count from the surface before the step, with any arriving gas far away. An imaginary wavenumber is from DFT's curvature along a direction that the optimiser's model gave, so its size is a lower limit. Stiff vibrations are the harmonic ones above 1300 cm⁻¹, of the atoms around the reacting bonds alone. Atoms' moments are Hirshfeld's. Where a molecule has no bound empty level, its LUMO is a state of its box. A d band's centre is taken from 10 eV below the Fermi level to 5 eV above. The dipole is the whole cell's, and is positive where its positive end is on top.", "in_order": [{"state": "the surface before the step", "is": "a minimum", "bonded_neighbours_Å": {"W49": "10 W at 2.68 to 3.16"}, "bader_charges_e": {"W49": -0.06}, "work_function_eV": 4.99, "d_band_centres_from_the_fermi_level_eV": {"W49": -0.2}, "dipole_e_Å": 0.06}, {"state": "the arriving gas", "is": "a molecule of CH₃Cl", "lengths_Å": {"Cl69–C65": 1.78}, "stiff_vibrations_per_cm": [1375, 1478, 1480, 3066, 3168, 3169], "bonded_neighbours_Å": {"C65": "H68 1.09, H67 1.09, H66 1.09, Cl69 1.78", "Cl69": "C65 1.78"}, "bader_charges_e": {"C65": 0.17, "Cl69": -0.3}, "homo_lumo_gap_eV": {"r²SCAN+rVV10": 7.02}}, {"state": "the path's start", "is": "a minimum", "energy_eV": -0.75, "lengths_Å": {"Cl69–C65": 1.86, "W49–Cl69": 2.63}, "stiff_vibrations_per_cm": [1304, 1436, 1442, 3044, 3167, 3187], "bonded_neighbours_Å": {"W49": "Cl69 2.63, 10 W at 2.71 to 3.19", "C65": "H67 1.09, H66 1.09, H68 1.09, Cl69 1.86", "Cl69": "C65 1.86, W52 2.61, W49 2.63"}, "bader_charges_e": {"W49": 0.06, "C65": 0.06, "Cl69": -0.38, "sum over the atoms from the gas": -0.1}, "work_function_eV": 4.11, "dipole_e_Å": 0.61, "other_bonds_since_the_reactants": "W52–Cl69 formed"}, {"state": "the saddle", "is": "a saddle", "energy_eV": -0.5, "lengths_Å": {"Cl69–C65": 2.25, "W49–Cl69": 2.5}, "imaginary_wavenumber_per_cm": 392, "stiff_vibrations_per_cm": [1410, 1412, 3086, 3252, 3259], "bonded_neighbours_Å": {"W49": "Cl69 2.50, 10 W at 2.69 to 3.18", "C65": "H66 1.08, H67 1.08, H68 1.08", "Cl69": "W49 2.50, W52 2.53"}, "bader_charges_e": {"W49": 0.14, "C65": -0.04, "Cl69": -0.53, "sum over the atoms from the gas": -0.39}, "moments_muB": {"cell": 0.47, "W49": -0.01, "C65": 0.36, "Cl69": 0.02}, "work_function_eV": 4.4, "dipole_e_Å": 0.42, "other_bonds_since_the_reactants": "W52–Cl69 formed"}, {"state": "the path's end", "is": "a minimum", "energy_eV": -3.5, "lengths_Å": {"Cl69–C65": 4.37, "W49–Cl69": 2.49}, "stiff_vibrations_per_cm": [1307, 1330, 2695, 2712, 2846], "bonded_neighbours_Å": {"W49": "Cl69 2.49, 10 W at 2.68 to 3.18", "C65": "H66 1.11, H67 1.12, H68 1.12, W64 2.27, W60 2.41, W61 2.42", "Cl69": "W49 2.49, W53 2.57, W52 2.57"}, "bader_charges_e": {"W49": 0.16, "C65": -0.6, "Cl69": -0.64, "sum over the atoms from the gas": -1.2}, "work_function_eV": 4.52, "dipole_e_Å": 0.35, "other_bonds_since_the_reactants": "W52–Cl69, W53–Cl69, W60–C65, W61–C65 and W64–C65 formed"}]}, "structures": {"about": "Positions in Å of the reacting groups and the atoms that hold them, with the vacuum along +z. The minima and saddles are r²SCAN+rVV10's. The slab is periodic in its plane, so two bonded atoms may be printed a cell apart.", "the path's start": "W49 3.62 5.17 12.69; W52 4.59 2.57 12.69; W53 6.42 5.18 12.61; W60 10.03 2.59 12.64; W61 0.90 5.15 12.64; W64 1.80 2.56 12.60; C65 2.86 3.46 16.00; H66 3.27 3.46 17.01; H67 2.11 4.22 15.84; H68 2.54 2.47 15.67; Cl69 4.28 3.92 14.90", "the saddle": "W49 3.61 5.19 12.68; W52 4.59 2.56 12.68; W53 6.42 5.18 12.63; W60 10.04 2.58 12.64; W61 0.91 5.15 12.64; W64 1.81 2.57 12.62; C65 3.06 3.70 16.33; H66 3.69 3.81 17.21; H67 2.36 4.49 16.11; H68 2.78 2.69 16.05; Cl69 4.58 4.09 14.71", "the path's end": "W49 3.60 5.20 12.66; W52 4.57 2.56 12.68; W53 6.41 5.17 12.68; W60 10.04 2.60 12.68; W61 0.90 5.15 12.68; W64 1.84 2.56 12.65; C65 0.62 3.42 14.36; H66 1.41 2.87 14.91; H67 0.66 4.47 14.77; H68 -0.34 3.02 14.77; Cl69 4.91 4.27 14.56"}, "run_times": ["search for the step's paths with the learned potential PET-MAD and D3(BJ), 2 runs (69 atoms): 1,892 to 2,011 s each on 16 vCPUs (AMD EPYC, Intel Xeon).", "starts for a second search with the learned potential PET-MAD and D3(BJ), 2 runs (69 atoms): 116 to 141 s each on 8 vCPUs (Intel Xeon).", "searches for saddles and their ends with a learned potential, and not DFT, 2 runs (69 atoms): 74 to 93 s each on one shared H100.", "r²SCAN+rVV10 relaxation, with the learned potential PET-MAD choosing the steps, 11 runs (64 to 69 atoms): 139 to 448 s each on 16 vCPUs (AMD EPYC, AMD EPYC 9755, Intel Xeon).", "r²SCAN+rVV10 single point, with a search for lower electronic states, 20 runs (64 to 69 atoms): 578 to 1,775 s each on 16 vCPUs (AMD EPYC, AMD EPYC 9755, Intel Xeon, Intel Xeon 6975P-C).", "r²SCAN+rVV10 relaxation of a molecule in the DFT code, with the learned potential PET-MAD choosing the steps (5 atoms): 14 s on 8 vCPUs (AMD EPYC).", "r²SCAN+rVV10 single point of a molecule in the DFT code, with a search for lower electronic states (5 atoms): 18 s on 8 vCPUs (AMD EPYC).", "r²SCAN+rVV10 search for saddles and their ends in the DFT code, with the learned potential PET-MAD choosing the steps, 2 runs (69 atoms): 5,185 to 23,704 s each on 16 vCPUs (Intel Xeon, Intel Xeon 6975P-C).", "r²SCAN+rVV10 search for saddles and their ends in the DFT code, with the learned potential PET-MAD choosing the steps, 2 runs (69 atoms): 10,421 to 36,291 s each on 32 vCPUs (Intel Xeon 6975P-C).", "r²SCAN+rVV10 single point, with a search for lower electronic states, 9 runs (69 atoms): 374 to 566 s each on 32 vCPUs (AMD EPYC 9755, Intel Xeon 6975P-C).", "rev-vdW-DF2 single point of a molecule in the DFT code, with a search for lower electronic states (5 atoms): 15 s on 8 vCPUs (AMD EPYC).", "RPBE single point of a molecule in the DFT code, with a search for lower electronic states (5 atoms): 9 s on 8 vCPUs (AMD EPYC).", "rev-vdW-DF2 single point, with a search for lower electronic states, 2 runs (64 to 69 atoms): 545 to 561 s each on 16 vCPUs (AMD EPYC 9755, Intel Xeon).", "RPBE single point, with a search for lower electronic states, 2 runs (64 to 69 atoms): 298 to 889 s each on 16 vCPUs (AMD EPYC, Intel Xeon Platinum 8259CL).", "rev-vdW-DF2 single points on 3 structures in the DFT code, with a search for lower electronic states (69 atoms): 1,282 s on 16 vCPUs (Intel Xeon 6975P-C).", "RPBE single points on 3 structures in the DFT code, with a search for lower electronic states (69 atoms): 1,195 s on 16 vCPUs (Intel Xeon 6975P-C).", "r²SCAN+rVV10 force constants by finite differences in the DFT code, 10 runs (64 to 69 atoms): 604 to 4,521 s each on 16 vCPUs (AMD EPYC 9755, Intel Xeon, Intel Xeon 6975P-C, Intel Xeon Platinum 8488C).", "r²SCAN+rVV10 force constants by finite differences in the DFT code (5 atoms): 63 s on 8 vCPUs (AMD EPYC).", "rev-vdW-DF2 single points on 3 structures in the DFT code, with a search for lower electronic states, 2 runs (69 atoms): 693 to 1,082 s each on 32 vCPUs (AMD EPYC 9755, Intel Xeon 6975P-C).", "RPBE single points on 3 structures in the DFT code, with a search for lower electronic states, 2 runs (69 atoms): 743 to 1,008 s each on 32 vCPUs (AMD EPYC 9755).", "r²SCAN+rVV10 force constants by finite differences in the DFT code, 2 runs (69 atoms): 2,139 to 4,598 s each on 32 vCPUs (AMD EPYC 9755, Intel Xeon 6975P-C).", "r²SCAN+rVV10 search for a saddle and its ends in the DFT code, with the learned potential PET-MAD choosing the steps (69 atoms): 2,108 s on 16 vCPUs (AMD EPYC 9755).", "r²SCAN+rVV10 chain of points between two minima in the DFT code, with the learned potential PET-MAD choosing the steps (69 atoms): 4,418 s on 16 vCPUs (Intel Xeon 6975P-C).", "r²SCAN+rVV10 search for a saddle and its ends in the DFT code, with the learned potential PET-MAD choosing the steps, 2 runs (69 atoms): 994 to 4,654 s each on 32 vCPUs (AMD EPYC 9755).", "r²SCAN+rVV10 chain of points between two minima in the DFT code, with the learned potential PET-MAD choosing the steps (69 atoms): 16,686 s on 32 vCPUs (AMD EPYC 9755)."]}